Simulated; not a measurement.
{"formula": "Ta5VW2", "space_group": "I4/mmm", "property": "Bader charges", "method": {"name": "r²SCAN, with Bader's analysis of the density", "program": "our DFT code", "known_error": "In our tests on over 100 crystals, our DFT code's and VASP's mean charges of an element differed by 0.01 e in the median, and by about 0.3 e at most, in perchlorates, where our DFT code's match a calculation with all the electrons."}, "notes": ["Sites are numbered by element in the order of the structure's list, and are given only where an element's atoms differ by 0.05 e or more.", "A Bader charge is not an oxidation state: in a salt it's usually smaller, and in an alloy it also counts how the atoms share the space.", "Our own script averages the atoms' charges, and gives any maximum of the density on a bond between two like atoms of a non-metal or metalloid to those atoms.", "Electrons between the atoms, as in an electride, count as an atom's unless the density has a maximum there.", "The values leave out spin–orbit coupling.", "The remaining notes are on the crystal's structure and ground state.", "r²SCAN can give a metal moments that are too large, or that the real one lacks, and can choose the wrong order."], "caution": "The crystal's structure or ground state is in some doubt; see the notes after the results.", "values": {"mean_charges_e": {"Ta": 0.23, "V": 0.47, "W": -0.81}, "charges_of_unlike_sites_e": {"Ta1": -0.21, "Ta2": 0.34}, "mean_basin_volumes_Å3": {"Ta": 16.9, "V": 12.7, "W": 19.4}}, "structure": {"cell": {"a": 4.578, "c": 12.977}, "sites": [["Ta", "2a", 0, 0, 0], ["Ta", "8g", 0, 0.5, 0.1274], ["V", "2b", 0, 0, 0.5], ["W", "4e", 0, 0, 0.2498]], "relaxed_in": "r²SCAN", "starting_structure": "a calculated one from the Alexandria database"}, "ground_state": {"method": "r²SCAN", "program": "our DFT code", "energy_above_hull_meV_per_atom": 62, "magnetic_order": "antiferromagnetic"}, "notes_on_the_results": {"notes": ["The remaining notes are on the crystal's structure and ground state.", "In its magnetic order, a distortion strains the crystal by up to 0.4%, which is averaged out in the structure that is given."]}, "run_times": {"this_property": ["Our DFT code, r²SCAN single point with Bader charges (16 atoms, 400 k-points, spin-polarised): 2.1 min on 16 vCPUs (AMD EPYC)."]}}